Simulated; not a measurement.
{"formula": "Zn(IO3)(OH)", "space_group": "Cc", "property": "one free layer's structure and bands, and the energy to peel it off the crystal", "method": {"name": "r²SCAN+rVV10, with HSE06 for the gap that is marked so", "program": "dft", "known_error": "In our tests its exfoliation energies lay within the wide scatter of measurements for three crystals and 35% under the one measurement for a fourth, the gaps of 11 monolayers were on average a fifth narrower than tunnelling spectra give on a substrate (which itself narrows them), and the ionisation energies of three dichalcogenides were within 0.15 eV of the usual values on a substrate, so that with the narrow gaps their affinities came out 0.4 to 0.6 eV too large, while wide-gap BN's ionisation energy was 1.5 eV too small. Those tests were all without HSE06."}, "notes": ["Energies are for each Å² that the layer has in the crystal.", "Here k is in the reciprocal vectors of the layer's cell.", "The layer's other figures leave out spin–orbit coupling.", "The shortest contact between the crystal's layers is I–O.", "The layer was relaxed with about 14 Å of vacuum between its images, keeping its symmetry, and wasn't tested for distortions or unstable vibrations.", "The space group and the ground state are the bulk crystal's, as are the sizes of the errors in the later notes, though their warnings about the method hold for the layer too.", "The remaining notes are on the crystal's structure and ground state.", "The gap in r²SCAN+rVV10 is typically 20 to 30% too narrow, by our tests."], "caution": "Some of these results are doubtful; see the notes after them.", "values": {"exfoliation_energy_meV_per_Å2": null, "exfoliation_energy_without_relaxing_the_layer_meV_per_Å2": 45.7, "layer_band_gap_eV": null, "layer_spacing_in_the_crystal_Å": 5.61, "shortest_contact_between_layers_Å": 2.83}, "structure": {"free_layer": {"layer_group_in_its_standard_setting": "p11a", "cell": {"a": 5.609, "b": 5.806, "gamma": 107.87}, "columns": ["element", "x", "y", "height_Å"], "atoms": [["Zn", 0.0227, 0.997, -0.948], ["Zn", 0.0227, 0.497, 0.948], ["H", 0.2421, 0.6954, -1.136], ["H", 0.2421, 0.1954, 1.136], ["I", 0.6484, 0.3335, -1.594], ["I", 0.6484, 0.8335, 1.594], ["O", 0.8518, 0.165, -2.174], ["O", 0.3456, 0.123, -1.996], ["O", 0.0759, 0.6752, -0.79], ["O", 0.6492, 0.7931, -0.205], ["O", 0.6492, 0.2931, 0.205], ["O", 0.0759, 0.1752, 0.79], ["O", 0.3456, 0.623, 1.996], ["O", 0.8518, 0.665, 2.174]], "relaxed_in": "r²SCAN+rVV10"}, "bulk_crystal": {"cell": {"a": 5.522, "b": 11.221, "c": 6.261, "beta": 96.69}, "sites": [["Zn", "4a", 0, 0.0451, 0], ["H", "4a", 0.2035, 0.4356, 0.7538], ["I", "4a", 0.3845, 0.1808, 0.7186], ["O", "4a", 0.1517, 0.343, 0.406], ["O", "4a", 0.1518, 0.1927, 0.9026], ["O", "4a", 0.3267, 0.0278, 0.6291], ["O", "4a", 0.3799, 0.4301, 0.7813]], "relaxed_in": "r²SCAN+rVV10", "starting_structure": "a calculated one from the Materials Project"}}, "ground_state": {"method": "r²SCAN+rVV10", "program": "dft", "energy_above_hull_meV_per_atom": 56, "magnetic_order": "none"}, "notes_on_the_results": {"notes": ["The state of the free layer is in doubt, since its cell was still changing at our limit on its steps. So the relaxed layer's figures are unreliable, and none is given as a value. Its structure is given as its runs left it.", "The layer changes its shape when it's freed, with atoms moving by up to 0.7 Å.", "The layer's gap comes out indirect, with its valence top at k = (0.5, 0) and its conduction bottom at Γ, but by under 0.1 eV, too little for the method to settle.", "In HSE06, by the DFT code, at the same positions and without spin–orbit coupling, the layer's gap is 5.14 eV, direct or nearly so. The crystal's gap in HSE06 is 4.97 eV.", "In the DFT code's r²SCAN+rVV10, the layer's gap is 3.99 eV with spin–orbit coupling and 4.03 eV without.", "The remaining notes are on the crystal's structure and ground state.", "Another structure of this formula, in space group Cc too but with its atoms arranged differently, lies 6 meV per atom below the crystal."]}, "run_times": {"this_property": ["r²SCAN+rVV10 single point, 9 runs (14 atoms): from 15 s (12 k-points, cell with vacuum) to 25 s (80 k-points) on 4 vCPUs, summing to 2.8 min.", "r²SCAN+rVV10 single point, 2 runs (14 atoms, 80 k-points): 6 to 7 s each on 16 vCPUs (AMD EPYC).", "r²SCAN+rVV10 relaxation in a fixed cell, 11 runs (14 atoms, 16 k-points, cell with vacuum): from 29 s (8 steps) to 65 s (7 steps) on 4 vCPUs, summing to 7.6 min.", "r²SCAN+rVV10 relaxation in a fixed cell, 2 runs (14 atoms): 9 s (16 k-points, cell with vacuum, 6 steps) and 17 s (80 k-points, 9 steps) on 16 vCPUs (AMD EPYC).", "r²SCAN+rVV10 single point with band energies, 4 runs (14 atoms, 16 k-points, cell with vacuum): from 15 s (bands at 33 k-points) to 18 s (bands at 50 k-points) on 16 vCPUs (AMD EPYC), summing to 64 s.", "HSE06 single point with band energies, 2 runs (14 atoms): 27 s (12 k-points, bands at 2 k-points, cell with vacuum) and 27 s (36 k-points, bands at 3 k-points) on 16 vCPUs (AMD EPYC).", "r²SCAN+rVV10+SOC single point with band energies (14 atoms, 12 k-points, bands at 14 k-points, cell with vacuum): 25 s on 16 vCPUs (AMD EPYC).", "Together these used 90 vCPU-minutes."]}}